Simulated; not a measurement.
{"formula": "Ba9SrCa2", "space_group": "P4/mmm", "property": "magnetic moments under pressure", "method": {"name": "r²SCAN, from cells of slightly less and more volume with the shape and atoms relaxed, at 0 K", "program": "dft", "known_error": "In our tests of r²SCAN on three strongly magnetic metals, the net moment's fall with pressure was within 12% of the measured one in two of them, but three times too small in YFe₂, and in 29 crystals whose d ln m/d ln V was 1 or more, another meta-GGA found no magnetic order in half, and typically differed by a factor of two in the rest."}, "caution": "Some of these results are doubtful; see the notes after them.", "values": {"log_moment_slope_with_log_volume": 0.2, "hydrostatic_bulk_modulus_GPa": 9.9}, "structure": {"cell": {"a": 6.951, "c": 15.456}, "sites": [["Ba", "1a", 0, 0, 0], ["Ba", "2e", 0, 0.5, 0.5], ["Ba", "2g", 0, 0, 0.3351], ["Ba", "4i", 0, 0.5, 0.1717], ["Sr", "1c", 0.5, 0.5, 0], ["Ca", "2h", 0.5, 0.5, 0.3355]], "relaxed_in": "r²SCAN", "starting_structure": "a calculated one from the Alexandria database"}, "ground_state": {"method": "r²SCAN", "program": "dft", "energy_above_hull_meV_per_atom": 19, "magnetic_order": "ferromagnetic", "kind_of_order_is_decided_in_this_method": false}, "notes_on_the_results": {"notes": ["With 2% less and more volume (steps of 0.02 in ln V), and the shape and atoms relaxed, in the same magnetic order, the pressure changes by +0.20 and −0.19 GPa, which is a bulk modulus of 9.9 GPa. Each 1% of volume changes a by 0.37% and c by 0.26%.", "The integral of the spin density's size, which is 0.53 μB per atom, changes by −0.47% when squeezed and by +0.35% when stretched, so d ln m/d ln V is 0.20. The net moment changes by +0.030 and −0.026 μB per formula unit.", "A small strain leads to a lower energy, so the structure may be unstable, and these results are for it with its symmetry kept.", "The remaining notes are on the crystal's structure and ground state.", "The magnetic order is undecided, since a rougher run with opposed spins, which are slight within the atomic spheres, ended near or below parallel spins and wasn't followed up. DFT often gives a metal weak moments that the real one lacks, so this one's may not be real."]}, "run_times": {"this_property": ["r²SCAN relaxation in a fixed cell, 5 runs (12 atoms, 128 k-points, spin-polarised): from 77 s (1 step) to 1.9 min (2 steps) on 16 vCPUs (AMD EPYC), summing to 7.7 min."]}}